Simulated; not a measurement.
{"title": "The residual resistivity of Mo2N (fcc metal with ordered N in half of its octahedral holes) with Cl on sites of N, 3.1 for each 100 of all its sites, which is 9% of its N sites", "composition, at.%": {"Mo": 66.7, "N": 30.2, "Cl": 3.1}, "the perfect crystal": "Mo2N (fcc metal with ordered N in half of its octahedral holes), I4_1/amd (141)", "series": ["The residual resistivity of Mo2N (fcc metal with ordered N in half of its octahedral holes) with Cl on sites of N", "The residual resistivity of Mo2N (fcc metal with ordered N in half of its octahedral holes) with defects, about 3 for each 100 of all the crystal's sites", "The residual resistivity of nitrides with Cl on sites of N, about 3 for each 100 of all the crystal's sites"], "method": "The Kubo–Greenwood formula, summed by our own script on the levels and velocities of plane-wave PAW DFT in VASP 6.6.1, in r²SCAN, PBEsol and LDA, all on structures that PBEsol relaxed at 520 eV on 2×2×2 k-points. Each method has one self-consistent run on each cell, on 8 other inequivalent k-points, at 400 eV, with a Gaussian smearing of 0.1 eV and the PBE PAW datasets N, Cl and Mo. The runs have no spin, and no moments were tried. A periodic cell conducts perfectly by itself, so each one's conductivity, as a mean over directions, was summed with an added scattering rate η of 0.1 to 0.5 eV (a Lorentzian's half width), and fitted to 1/(ρ + aη) + cη. The result is the cells' mean ρ, and the extrapolation is our own. The atoms are at rest, so it leaves out phonons, as well as grain boundaries, surfaces, spin–orbit coupling and localisation beyond the cell.", "structures found by": "Three supercells of different shapes each had 128 Mo and 64 N sites. In each, 6 random N atoms were replaced by Cl. Each cell was shaken and relaxed on the learned potential PET-MAD, and PBEsol then relaxed its atoms and its cell. The disorder is frozen in, and wasn't annealed. We didn't calculate whether the crystal would hold so much, or would hold it in this form, so a real film may instead have other defects, clusters or a second phase.", "our tests": "We compared about 680 of our results with about 3 defects for each 100 sites, in PBEsol, with the dilute limit by another method and program, which they needn't match exactly. In hosts with ample carriers, about 530 defects with no spin gave a median of 0.99 times that limit, with four fifths between 0.78 and 1.22 times, and all between 0.3 and 2.5. Another 70 weak scatterers, whose limit is under 5 µΩ·cm, gave 0.8 to 2.3 times, and 34 that were run with spin 0.2 to 1.9. In semimetals and other hosts with few carriers, 46 gave 0.1 to 3.3 times. That leaves out the cases that we call unresolved and ten whose guests lay in another place, and no larger amount was compared. The functionals share these errors, so their spread is no bound on them.", "lab check": "This method narrowly passed its lab check on crystals. r²SCAN (or PBEsol, for three with moments) was off by a factor of 1.32 on average, where our limit for passing is 1.35, against the measured residual resistivities of 21 crystals with 2 to 26% of vacancies or solutes. It gave 0.6 to 1.3 times the measured value, but 3.5 times for one nitride whose perfect crystal is unstable. It put in the right order all ten pairs that differ only in amount, and whose measured values differ by over 20%. None had interstitials or exchanged atoms, and none was of NiAl, TiN, Ru, Mo, Rh or Ir.", "doubts": ["Some of these results are doubtful; see the notes after them."], "results": {"r²SCAN": {"the residual resistivity, in µΩ·cm": 96.6, "the same from each cell alone, µΩ·cm": [99.3, 98.3, 92.0], "the same from η of 0.2 to 0.6 eV, µΩ·cm": 97.8, "the same for the perfect crystal, which should give zero, µΩ·cm": 6.6, "states at the Fermi level, per eV and atom": 0.57, "the perfect crystal's states there": 0.51}, "PBEsol": {"the residual resistivity, in µΩ·cm": 92.1, "the same from each cell alone, µΩ·cm": [93.6, 94.1, 88.7], "the same from η of 0.2 to 0.6 eV, µΩ·cm": 93.7, "the same for the perfect crystal, which should give zero, µΩ·cm": 7.0, "states at the Fermi level, per eV and atom": 0.61, "the perfect crystal's states there": 0.54}, "LDA": {"the residual resistivity, in µΩ·cm": 91.6, "the same from each cell alone, µΩ·cm": [93.1, 93.6, 88.3], "the same from η of 0.2 to 0.6 eV, µΩ·cm": 93.2, "the same for the perfect crystal, which should give zero, µΩ·cm": 7.0, "states at the Fermi level, per eV and atom": 0.61, "the perfect crystal's states there": 0.54}}, "the methods' range, as % of their mean": 5, "the resistivity over the number of defects for each 100 of all the sites, µΩ·cm": {"r²SCAN": 31, "PBEsol": 29, "LDA": 29}, "each element's rough share of the states at the Fermi level within the atoms' spheres, in r²SCAN, %": {"Mo": 95, "N": 4, "Cl": 0}, "the relaxed cells, in PBEsol": {"density, g/cm³": 9.44, "the perfect crystal's density, g/cm³": 9.58, "swelling over the perfect crystal with as many sites, % by volume (unsure by 0.5 points or more)": 2.5, "the largest principal strain of any cell against the perfect crystal, at equal volumes, % (unsure by up to 2 points)": 0.5, "rms move of the atoms from their sites, Å": 0.18, "shortest and typical distance from an atom of the first element to the nearest of the second, Å": {"Cl–Cl": [2.67, 4.73], "Cl–N": [2.55, 2.66], "Cl–Mo": [2.22, 2.26], "N–N": [2.68, 2.79], "N–Mo": [1.99, 2.08], "Mo–Mo": [2.56, 2.72]}}, "the first cell": {"vectors, Å": [[-6.306, -10.543, -4.109], [10.557, -6.347, -4.126], [2.104, -6.329, 12.333]], "atoms, Å": [["N", 2.14, -14.75, -4.24], ["N", 2.04, -19.06, 3.95], ["N", 2.13, -16.87, 6.22], ["N", 4.2, -16.85, 0.13], ["N", 4.28, -14.82, 2.03], ["N", 6.36, -14.77, -4.13], ["N", 6.39, -12.65, -2.1], ["N", 6.3, -16.88, 6.34], ["N", -4.16, -12.66, 0.19], ["N", 6.37, -16.9, -2.15], ["N", -2.08, -10.64, -4.19], ["N", -2.1, -8.35, -1.89], ["N", -2.1, -12.66, 6.18], ["N", 0.06, -12.66, 0.16], ["N", -0.01, -10.66, 2.07], ["N", 2.14, -10.59, -4.27], ["N", 2.13, -8.4, -1.98], ["N", 2.21, -14.79, 4.21], ["N", 2.06, -12.7, 6.01], ["N", 4.18, -12.64, 0.0], ["N", 4.27, -10.59, 2.21], ["N", 6.37, -10.56, -4.08], ["N", 6.32, -8.42, -1.93], ["N", 6.37, -14.74, 3.98], ["N", 6.33, -12.68, 6.21], ["N", 8.46, -12.6, 0.15], ["N", 8.45, -10.59, 2.09], ["N", -2.1, -10.41, 3.94], ["N", 8.46, -14.81, 2.16], ["N", 0.03, -8.36, -0.1], ["N", -0.04, -10.48, 10.46], ["N", 2.14, -10.59, 4.16], ["N", 2.1, -8.45, 6.19], ["N", 4.23, -8.45, -0.11], ["N", 4.28, -6.42, 1.99], ["N", 4.36, -12.7, 8.21], ["N", 4.21, -10.52, 10.07], ["N", 6.32, -10.56, 3.98], ["N", 6.33, -8.5, 6.26], ["N", 8.45, -8.39, -0.03], ["N", 2.16, -16.93, -1.99], ["N", 8.48, -12.7, 8.13], ["N", 6.34, -4.22, -2.0], ["N", 10.49, -10.55, 4.14], ["N", 4.28, -19.01, 1.99], ["N", 0.04, -4.24, 0.06], ["N", -0.09, -2.04, 2.02], ["N", -0.02, -8.41, 8.12], ["N", 10.56, -12.66, 6.26], ["N", 2.1, -6.32, 4.31], ["N", 2.14, -4.23, 6.02], ["N", 4.22, -4.21, -0.02], ["N", 4.21, -8.55, 8.08], ["N", -2.1, -16.75, 6.23], ["N", 6.33, -6.34, 4.09], ["N", 0.03, -14.84, 1.88], ["N", 2.11, -6.39, 12.23], ["N", 4.23, -14.75, -5.98], ["Cl", 2.13, -12.64, -1.64], ["Cl", 6.34, -19.0, 3.72], ["Cl", -2.04, -14.75, 4.43], ["Cl", 0.05, -6.3, 1.64], ["Cl", 0.08, -12.62, 7.75], ["Cl", -2.28, -12.71, -2.53], ["Mo", 2.11, -14.88, -2.15], ["Mo", 4.25, -14.71, -3.89], ["Mo", 4.28, -14.73, -0.11], ["Mo", 2.14, -14.87, 2.08], ["Mo", 2.13, -18.97, 6.06], ["Mo", 4.11, -19.04, 4.16], ["Mo", 2.22, -12.67, -4.24], ["Mo", -0.14, -12.64, -1.95], ["Mo", 4.23, -16.91, 2.24], ["Mo", 6.27, -16.8, -0.05], ["Mo", 6.35, -16.76, 4.23], ["Mo", 4.23, -16.91, 5.97], ["Mo", 6.34, -14.76, -1.99], ["Mo", -2.07, -8.41, 0.21], ["Mo", 8.45, -14.75, 0.04], ["Mo", 6.36, -14.76, 1.86], ["Mo", 4.2, -12.65, -5.92], ["Mo", -2.05, -12.5, 8.5], ["Mo", 6.4, -12.65, -4.24], ["Mo", 4.38, -12.66, -2.17], ["Mo", -4.24, -12.66, 2.26], ["Mo", -2.06, -12.7, 0.1], ["Mo", -2.18, -12.4, 3.98], ["Mo", 6.36, -19.01, 1.48], ["Mo", -2.12, -10.37, -2.02], ["Mo", 0.01, -10.54, -3.99], ["Mo", 0.02, -10.5, -0.04], ["Mo", -2.09, -10.49, 1.83], ["Mo", -2.13, -14.71, 6.72], ["Mo", 0.23, -14.94, 3.96], ["Mo", 0.02, -14.89, 8.34], ["Mo", -4.23, -8.39, -2.13], ["Mo", -0.11, -12.74, 2.27], ["Mo", 2.13, -12.7, 0.61], ["Mo", 2.18, -12.68, 3.87], ["Mo", -0.02, -12.75, 5.52], ["Mo", 2.08, -10.41, -2.17], ["Mo", 4.25, -10.58, -3.91], ["Mo", 4.25, -10.54, 0.09], ["Mo", 2.12, -10.51, 2.05], ["Mo", 2.17, -14.79, 6.34], ["Mo", 4.25, -14.82, 4.16], ["Mo", 2.1, -8.51, -4.12], ["Mo", 0.03, -8.48, -2.24], ["Mo", 4.32, -12.68, 2.14], ["Mo", 6.36, -12.67, 0.03], ["Mo", 6.38, -12.65, 4.09], ["Mo", 4.19, -12.68, 6.1], ["Mo", 6.39, -10.51, -1.97], ["Mo", 8.48, -10.52, -3.9], ["Mo", 8.51, -10.5, -0.04], ["Mo", 6.35, -10.54, 1.88], ["Mo", 6.34, -14.79, 6.13], ["Mo", 8.44, -14.75, 4.28], ["Mo", 6.33, -8.45, -4.04], ["Mo", 4.25, -8.39, -2.22], ["Mo", 8.44, -12.69, 2.22], ["Mo", 0.0, -6.31, 4.25], ["Mo", 10.53, -12.69, 4.14], ["Mo", 8.43, -12.66, 6.01], ["Mo", -2.07, -10.55, 6.1], ["Mo", 0.05, -10.52, 4.16], ["Mo", -0.09, -10.43, 8.35], ["Mo", 8.42, -16.87, 6.14], ["Mo", 0.07, -8.59, 2.06], ["Mo", 2.13, -8.44, 0.16], ["Mo", 2.11, -8.44, 4.07], ["Mo", 0.01, -8.46, 6.0], ["Mo", -2.2, -6.26, -1.92], ["Mo", 2.32, -12.73, 8.18], ["Mo", 0.05, -6.28, -0.59], ["Mo", 8.4, -12.57, -1.93], ["Mo", 2.11, -10.59, 6.26], ["Mo", 4.22, -10.6, 4.31], ["Mo", 4.21, -10.59, 7.97], ["Mo", 2.13, -10.42, 10.24], ["Mo", 4.21, -8.53, 2.0], ["Mo", 6.35, -8.45, 0.17], ["Mo", 6.36, -8.48, 4.14], ["Mo", 4.21, -8.52, 5.99], ["Mo", 2.24, -6.34, -2.01], ["Mo", 6.38, -12.7, 8.33], ["Mo", 4.23, -6.35, -0.14], ["Mo", 2.26, -6.47, 2.21], ["Mo", 6.29, -10.57, 6.09], ["Mo", 8.43, -10.6, 4.21], ["Mo", 8.49, -10.6, 8.21], ["Mo", 4.21, -4.34, -2.16], ["Mo", 8.45, -8.48, 2.09], ["Mo", 10.57, -8.47, 0.11], ["Mo", 4.18, -18.98, -0.15], ["Mo", 2.14, -19.01, 1.86], ["Mo", 6.33, -6.33, -2.07], ["Mo", 10.55, -12.66, 8.37], ["Mo", 2.11, -16.84, -4.1], ["Mo", 6.35, -6.34, 1.96], ["Mo", 10.5, -10.58, 6.26], ["Mo", -4.36, -14.79, 3.99], ["Mo", 6.32, -21.27, 4.25], ["Mo", 2.11, -14.76, -6.33], ["Mo", -0.07, -4.08, 2.26], ["Mo", 2.12, -4.24, -0.16], ["Mo", 2.12, -4.22, 3.95], ["Mo", 10.59, -10.55, 2.0], ["Mo", 10.62, -14.75, 6.14], ["Mo", 2.08, -8.45, 8.3], ["Mo", 0.0, -2.13, -0.16], ["Mo", 8.42, -8.45, -2.16], ["Mo", 2.12, -6.35, 6.38], ["Mo", 4.22, -6.33, 4.16], ["Mo", 4.22, -6.52, 8.2], ["Mo", 2.12, -6.36, 10.09], ["Mo", 4.28, -4.38, 2.18], ["Mo", 0.0, -14.8, -3.97], ["Mo", -0.02, -14.77, -0.19], ["Mo", -2.08, -14.83, 1.84], ["Mo", 4.16, -8.38, 10.2], ["Mo", 6.31, -8.43, 8.39], ["Mo", -2.08, -12.69, -4.74], ["Mo", -4.4, -12.5, -1.87], ["Mo", 0.0, -16.95, 2.1], ["Mo", 2.13, -16.95, 0.12], ["Mo", 2.14, -16.98, 4.1], ["Mo", 0.0, -16.83, 5.98], ["Mo", 4.25, -16.81, -6.2], ["Mo", -4.19, -10.58, -3.95], ["Mo", -4.14, -10.51, -0.12], ["Mo", 4.27, -16.85, -2.0]]}, "notes_on_the_results": {"doubts": ["Even with no defects, the shaken crystal's atoms ended 0.11 Å (rms) from the sites that another functional gave, so the host is unstable, or its structure depends on the functional. Its own distortion is in these values and in the perfect crystal's.", "Even the perfect crystal changed its shape by 3% as it relaxed, from the one that another functional gave, and so may no longer have the named structure.", "A relaxation stopped early, with forces of up to 0.18 eV/Å and pressures of up to 0.1 GPa."]}, "run_times": ["relaxations with the learned potential PET-MAD, and not DFT, 4 runs (192 atoms): 38 to 53 s each on 4 vCPUs (AMD EPYC).", "PBEsol relaxation, in VASP, 10 runs (192 atoms): 1,771 to 7,340 s each on 32 vCPUs (AMD EPYC, Intel Xeon).", "r²SCAN single point with optical matrix elements, in VASP, 6 runs (192 atoms): 1,246 to 2,774 s each on 32 vCPUs (AMD EPYC).", "PBEsol single point with optical matrix elements, in VASP, 6 runs (192 atoms): 1,261 to 2,066 s each on 32 vCPUs (AMD EPYC).", "LDA single point with optical matrix elements, in VASP, 6 runs (192 atoms): 1,102 to 2,201 s each on 32 vCPUs (AMD EPYC, Intel Xeon)."]}